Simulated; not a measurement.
{"formula": "YMoO3", "space_group": "Pnma", "property": "vacancy", "of": {"defect": "Mo vacancy", "charge": 0}, "method": {"name": "r²SCAN+U (U = 2.7 eV on Mo) supercell, relaxed in a fixed cell", "program": "dft", "known_error": ""}, "notes": ["It is in an antiferromagnetic supercell of 80 atoms that repeats every 10.9 Å.", "With a U, the energy of elemental Mo has a shift that is fitted to measured formation enthalpies.", "In the compound the chemical potential of Mo is at most its element's, and wherever it is lower, the vacancy costs less by as much.", "Only the neutral defect was calculated, though in a crystal with a gap a charged one may cost less.", "The remaining notes are on the crystal's structure and ground state.", "The gap in r²SCAN+U may be too narrow, but a U on Mo or W can also open a gap in a crystal that is really a metal.", "r²SCAN+U can choose the wrong magnetic order, or give one to a crystal that really has none."], "caution": "Some of these results are doubtful; see the notes after them.", "structure": {"cell": {"a": 5.802, "b": 7.851, "c": 5.432}, "sites": [["Y", "4c", 0.0679, 0.25, 0.4791], ["Mo", "4a", 0, 0, 0], ["O", "4c", 0.4348, 0.25, 0.6371], ["O", "8d", 0.1915, 0.5669, 0.6839]], "relaxed_in": "r²SCAN+U (U = 2.7 eV on Mo)", "starting_structure": "a calculated one from the Alexandria database"}, "values": {"formation_energy_with_its_atom_put_in_its_element_eV": 2.72, "element_as": "Mo's fitted energy", "change_of_net_moment_muB": 0.0}, "ground_state": {"method": "r²SCAN+U", "program": "dft", "energy_above_hull_meV_per_atom": 0, "magnetic_order": "antiferromagnetic"}, "notes_on_the_results": {"notes": ["Those differ slightly, which adds to the error of any difference between the runs, and can by itself fail a check.", "Relaxing moves the nearest atoms: 6 O by 0.05 to 0.26 Å outwards. The only distance that shortens by 0.4 Å or more, to under 3.6 Å, is O–Y, from 2.82 to 2.39 Å.", "The crystal's gap in r²SCAN+U is 3.16 eV, and the vacancy leaves 3.0 empty states in it, about 1.5 eV above the valence band, and 3.0 empty states in it, about 2.4 eV above the valence band. Further empty levels lie down to about 0.1 eV under the conduction band.", "If Mo's charge in the crystal is +3, as was assumed, its vacancy leaves three holes. A U can hold them on single atoms, so relaxations were started with them on chosen atoms, and with none chosen. In the lowest, they go mainly to 1 Mo at 3.9 Å and 2 Mo at 4.0 Å from the empty site. The moment within those atoms' spheres is 1.0 μB, against 1.7 in the crystal. Of the three starts, two ended in that state. The start with none chosen ended with them on 3 Mo at 4.0 Å, 0.08 eV higher. No start put a lone hole on a single anion. Other placements may be lower.", "A learned potential (PET-OMat) gave DFT its first guess, and found no other low minimum by pushing the atoms around this vacancy. Five further starting structures for DFT had a new bond or two between the vacancy's anions, or one anion moved into the empty site. One of the second kind gave the lowest form. Also relaxed: the same site from its first guess, 0.03 eV higher (its largest move is Y's 0.41 Å and its shortest new contact is O–Y at 2.35 Å); the same site from a starting structure with bonded anions, 0.12 eV higher (its largest move is Y's 0.33 Å and its shortest new contact is O–Y at 2.41 Å).", "The remaining notes are on the crystal's structure and ground state.", "Learned potentials relaxed some other structures of this formula and put them higher, and DFT didn't calculate them, so one may still be lower."]}, "run_times": {"this_property": ["The learned potential PET-OMat, relaxations of a supercell with a vacancy (79 atoms, 1 defect position): 47 s on 16 vCPUs (AMD EPYC).", "r²SCAN+U relaxation in a fixed cell, 12 runs (8 k-points, spin-polarised): from 73 s (79 atoms, 13 steps) to 13 min (79 atoms, 27 steps) on 16 vCPUs, summing to 81 min.", "r²SCAN+U relaxation in a fixed cell, 7 runs (79 atoms, 8 k-points, spin-polarised): from 9 s (7 steps) to 27 s (16 steps) on one H100 GPU, summing to 2.0 min.", "r²SCAN+U single point, 2 runs (20 atoms, spin-polarised): 33 s (32 k-points) and 36 s (64 k-points) on 4 vCPUs (Intel Xeon).", "r²SCAN+U single point, 3 runs (79 atoms, 16 k-points, spin-polarised): 72 to 87 s each on 16 vCPUs (AMD EPYC), summing to 4.0 min.", "r²SCAN+U relaxation in a fixed cell (79 atoms, 8 k-points, spin-polarised, 20 steps): 3.1 min on one H100 GPU.", "Together these used 23 vCPU-hours and 5.1 min of an H100.", "Its runs, timed or not, include those on the perfect crystal, but not any shared ones behind its element's energy."]}}